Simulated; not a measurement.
{"formula": "LiI", "space_group": "Fm-3m", "property": "the volume at which its energy is least, and the bulk modulus", "method": {"name": "AFQMC on the volume, starting from the crystal as relaxed in r²SCAN+rVV10", "program": "Our DFT code; VASP 6.6.1", "by_quantity": ["bulk modulus: AFQMC, under hydrostatic pressure; in a supercell of 8 atoms, carried to the infinite crystal by the RPA", "volume: AFQMC; in a supercell of 8 atoms, carried to the infinite crystal by the RPA"], "in_general": "Auxiliary-field quantum Monte Carlo (AFQMC), without a constraint, in a supercell of up to 168 electrons, carried to the infinite crystal by Hartree–Fock and the random-phase approximation (RPA). It takes three volumes, without vibrations. For twelve simple crystals its volumes lay 0.9% above the measurements in Goldzak et al. (2022) on average, and r²SCAN's 1.2%. Its bulk moduli missed by 2% (at most 8%), and r²SCAN's by 3%. Our DFT code does the random walk, with harder atomic datasets than a ground state's, at their own cutoff. VASP gives Hartree–Fock and the RPA. Our own scripts choose the supercells, extrapolate in the basis and the k-mesh, and add the parts.", "caveats": ["Our DFT code calculated the energy by auxiliary-field quantum Monte Carlo (AFQMC) at 24.00, 26.52 and 29.31 Å³ per atom, in a supercell of 8 atoms at one k-point, with a basis made from PBEsol's orbitals. VASP carried it to the infinite crystal by the random-phase approximation (RPA) on Hartree–Fock orbitals.", "The errors are judged from the walk's noise, and from our tests on other crystals against measurements and in larger supercells."]}, "notes": ["Our DFT code calculated the energy by auxiliary-field quantum Monte Carlo (AFQMC) at 24.00, 26.52 and 29.31 Å³ per atom, in a supercell of 8 atoms at one k-point, with a basis made from PBEsol's orbitals. VASP carried it to the infinite crystal by the random-phase approximation (RPA) on Hartree–Fock orbitals.", "The errors are judged from the walk's noise, and from our tests on other crystals against measurements and in larger supercells. The curve's shape is r²SCAN+rVV10's: the volume takes only its slope from AFQMC, and the bulk modulus its curvature too."], "values": {"volume_by_AFQMC_in_Å³_per_atom": 26.39, "correction_by_AFQMC_to_the_volume_in_%": -0.5, "bulk_modulus_by_AFQMC_in_GPa": 23}, "structure": {"cell": {"a": 5.964}, "sites": [["Li", "4a", 0, 0, 0], ["I", "4b", 0.5, 0.5, 0.5]], "relaxed_in": "r²SCAN+rVV10", "starting_structure": "a measured one from the Crystallography Open Database"}, "notes_on_the_results": {"notes": ["Volume by AFQMC: 26.39 ± 0.35 Å³ per atom, with the atoms at rest, which is 0.5% smaller than r²SCAN+rVV10's 26.52. That makes a = 5.954 ± 0.026 Å. The difference is no more than the error, so it doesn't settle which volume is the larger.", "Bulk modulus by AFQMC: 23 ± 3 GPa, at that volume. On the same path r²SCAN+rVV10 gives 23 GPa, at its own volume.", "From the smallest volume to the largest, AFQMC's energy changes by 1 meV per atom, and r²SCAN+rVV10's by −3. Of AFQMC's, Hartree–Fock gives −118, the RPA's correlation 109 and the walk 10.", "Found in the same way, and set against r²SCAN+rVV10's, the volume with Hartree–Fock alone is far over 5% larger, and with the RPA on Hartree–Fock orbitals it is about 1% larger."], "on_the_method": {"uncertainty_of_the_calculation": {"bulk modulus": "3.0 GPa", "volume": "0.35 Å³ per atom"}}}, "run_times": {"this_calculation": ["Our DFT code, PBEsol ground state (2 atoms, 80 k-points): 1 s on 4 vCPUs (Intel Xeon).", "Our DFT code, r²SCAN+rVV10 relaxation in a fixed cell, 3 runs (2 atoms, 9×9×9 k-mesh, 1 step): 4 s each on 4 vCPUs (Intel Xeon), summing to 12 s.", "Our DFT code, free-projection AFQMC energy with its PBEsol orbitals, 3 runs (8 atoms, 1 k-point, 32 correlated electrons, 104 orbitals): from 91 s (statistical error of 0.6 meV per atom) to 2.1 min (statistical error of 0.4 meV per atom) on 16 vCPUs, summing to 5.3 min."]}}